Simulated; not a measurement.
{"formula": "Cu4FeSe4", "space_group": "I-42m", "property": "plasma frequency and Fermi velocity", "method": {"name": "r²SCAN", "program": "The DFT code and BoltzTraP2 26.3.1", "known_error": "In our tests on 28 metals, its plasma frequencies missed the measured ones by 13% in the median and were mostly too high, most of all in the magnets Fe and FeSn, at 1.7 and 2.6 times the measured."}, "notes": ["BoltzTraP2 interpolated the bands from 114 irreducible k-points. The sums over the Fermi surface are at 300 K, without spin–orbit coupling. The plasma frequency is Drude's, unscreened. All electrons are taken to have one mean free path λ, which isn't calculated. Correlations that make electrons heavier are left out.", "These are the figures of the magnetic order that is given, and can change much with that order.", "The remaining notes are on the crystal's structure and ground state.", "r²SCAN can give a metal moments that are too large, or that the real one lacks, and can choose the wrong order."], "caution": "The crystal's structure or ground state is in some doubt; see the notes after the results.", "structure": {"cell": {"a": 5.56, "c": 11.159}, "sites": [["Cu", "4c", 0, 0.5, 0], ["Cu", "4e", 0, 0, 0.2436], ["Fe", "2a", 0, 0, 0], ["Se", "8i", 0.2473, 0.2473, 0.3748]], "relaxed_in": "r²SCAN", "starting_structure": "a calculated one from the Alexandria database"}, "values": {"plasma_frequency_eV": 2.84, "rms_fermi_velocity_1e5_m_per_s": 4.48, "resistivity_times_mean_free_path_1e-16_ohm_m2": 30.4, "lowest_plasma_frequency_eV": 2.75, "highest_plasma_frequency_eV": 2.89, "resistivity_times_mean_free_path_along_best_axis_1e-16_ohm_m2": 29.4, "resistivity_times_mean_free_path_along_worst_axis_1e-16_ohm_m2": 32.5, "spin_polarisation_of_current_percent": 100}, "ground_state": {"method": "r²SCAN", "program": "dft", "energy_above_hull_meV_per_atom": 12, "magnetic_order": "ferromagnetic"}, "notes_on_the_results": {"notes": ["The plasma frequency is 2.89 eV in the ab plane and 2.75 along c, with a root mean square of 2.84.", "The resistivity times λ is 29.4 × 10⁻¹⁶ Ω m² in the ab plane and 32.5 along c, with a harmonic mean of 30.4.", "The mean plasma frequency is 2.84 eV for the majority spin and 0.01 eV for the minority spin, which add in squares. In these sums the two spins have 0.30 and 0.00 states per eV and atom. With one relaxation time, the current's spin polarisation is 100%, in favour of the majority spin.", "The remaining notes are on the crystal's structure and ground state.", "The Fe ions lie on a symmetry axis and, by a rough count from the net moment, may have their d level partly filled. Uniform strains that split it led to no clearly lower state, but no run started from a Jahn–Teller distortion that alternates from ion to ion. So r²SCAN could have missed a gap that needs such a distortion, or an order of the orbitals or charges."]}, "run_times": {"this_property": ["r²SCAN single point with band energies, 3 runs (9 atoms, 1,024 k-points, spin-polarised): from 26 s (bands at 114 k-points) to 80 s (bands at 320 k-points) on 16 vCPUs (AMD EPYC), summing to 2.3 min.", "BoltzTraP2, band interpolation and Boltzmann transport, 2 runs (9 atoms, 9 bands): 6 s (50 irreducible k-points) and 6 s (114 irreducible k-points) on 4 vCPUs (AMD EPYC).", "Together these used 37 vCPU-minutes."]}}